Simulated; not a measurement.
{"formula": "Sr2Au3Sn", "space_group": "Pmm2", "property": "orbital make-up of the electronic states", "method": {"name": "r²SCAN, with Löwdin's projections of the states", "program": "our DFT code", "known_error": "In our tests on 61 crystals, our DFT code and VASP agreed within 0.05 eV on a centre and 1 point on a share nine times in ten, but another choice of orbitals often changes a share by 10 to 60% of itself, and typically moves a centre by 0.1 eV, or by 0.3 for an early metal's d and 0.7 for a metal's p."}, "notes": ["Our DFT code projects the states on free atoms' orbitals, made orthogonal by Löwdin's method, and our own script averages over energy, so counts and shares are approximate.", "A shell's centre is the mean energy of the middle 80% of its filled states, over all its element's atoms, and its marks are the means around their 10% and 90% points. Its count includes its share of the bonds, so a formally empty shell has one too.", "Energies are from the Fermi level, and states are counted down to −12 eV, or −17 for Sn 5s and Sn 5p. A shell may have gaps between its marks, so its centre is a mean and needn't be a level. Weight in a distant band can pull a mark far out, and the centre too.", "Densities of states are of both spins, and are converged to about 5%, except beside narrow peaks and in dips. Those at the Fermi level are averaged over about 0.1 eV, so beside a steep edge they take in its tail.", "The rest of the states lies in shells that aren't named, such as most elements' outer s, or in no orbital, as between the atoms. Most metals' empty p shells aren't projected on, so their neighbours' counts and shares take in part of that weight.", "The empty d shell of Sr is projected on for the shares, and not for the counts.", "The d shell of Sr is wide enough to take in part of the neighbours' states, so its weight at the Fermi level can be too high.", "These states are calculated without spin–orbit coupling, which would split Au 5d and Sn 5p."], "structure": {"cell": {"a": 3.938, "b": 4.837, "c": 8.277}, "sites": [["Sr", "1a", 0, 0, 0], ["Sr", "1b", 0, 0.5, 0.4596], ["Au", "1c", 0.5, 0, 0.3173], ["Au", "1c", 0.5, 0, 0.657], ["Au", "1d", 0.5, 0.5, 0.1394], ["Sn", "1d", 0.5, 0.5, 0.8035]], "relaxed_in": "r²SCAN", "starting_structure": "a calculated one from the Alexandria database"}, "values": {"filled_shells": {"Au 5d": {"electrons_per_atom": 9.8, "centre_eV": -4.48, "lower_mark_eV": -5.5, "upper_mark_eV": -3.3}, "Sn 5s": {"electrons_per_atom": 1.7, "centre_eV": -7.35, "lower_mark_eV": -8.8, "upper_mark_eV": -2.4}, "Sn 5p": {"electrons_per_atom": 3.4, "centre_eV": -2.32, "lower_mark_eV": -5.4, "upper_mark_eV": -0.4}}, "states_at_the_fermi_level_per_eV_per_atom": 0.33, "mean_states_per_eV_per_atom_in_ranges_from_the_fermi_level": {"−1.5 to 0 eV": 0.38, "−0.3 to 0 eV": 0.35, "0 to 0.3 eV": 0.39, "0 to 1.5 eV": 0.44}, "shares_at_the_fermi_level_percent": {"Sr 4d": 31, "Sn 5p": 27, "Au 5d": 7, "Sn 5s": 2, "the rest": 32}, "states_at_the_fermi_level_per_eV_per_atom_of_its_element": {"Sr 4d": 0.32, "Au 5d": 0.049, "Sn 5s": 0.042, "Sn 5p": 0.55}}, "ground_state": {"method": "r²SCAN", "program": "our DFT code", "energy_above_hull_meV_per_atom": 36, "magnetic_order": "none"}, "notes_on_the_results": {"notes": ["Within 1.5 eV of the Fermi level the density of states, per eV and atom and averaged over about 0.1 eV, is highest (0.59) at −0.55 eV. Within 1.5 eV of the Fermi level it is lowest (0.30) at −1.15 eV."]}, "run_times": {"this_property": ["Our DFT code, r²SCAN single point with density of states, 2 runs (6 atoms, 360 k-points, 1,904-point k-mesh for the density of states): 24 to 39 s each on 16 vCPUs (AMD EPYC).", "Of these, the runs added for the analysis of the shells (methods run: r²SCAN) used 6.4 vCPU-minutes.", "Of these, the runs added for the analysis of the Fermi level (methods run: r²SCAN) used 10 vCPU-minutes.", "A calculation may also rest on runs that weren't added for it."]}}